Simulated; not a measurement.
{"formula": "CsSnPS4", "space_group": "Pnma", "property": "Seebeck coefficient against doping and temperature", "of": {"carriers": "electrons"}, "method": {"name": "Boltzmann equation at a constant relaxation time, on HSE06's bands with spin–orbit coupling, as our own script fitted them to its levels and r²SCAN's", "program": "The DFT code and BoltzTraP2 26.3.1", "known_error": "In our only tests with gaps over 1 eV in r²SCAN, on three oxides and TiCoSb, whose gaps reach 2.2 eV, it fell short of all 14 measured coefficients, typically by a third. Our checks add no k-points between the lines that a note describes, so a value can occasionally be off by several times what they show, above all where many bands cross near an edge, as in a supercell."}, "notes": ["Each mass is that of one parabolic band with as many electrons and the same conductivity or Seebeck coefficient.", "While one sign of carrier conducts, the coefficient depends on how the relaxation time changes with energy, and not on its length. The second set of values has scattering in proportion to the density of states, which in doped crystals missed measurements by more, nearly always falling short, and sometimes had the wrong sign.", "The highest power factor is sought among the dopings of 10¹⁷ to 10²¹ per cm³ that give the coefficient the carriers' own sign, and leave the Fermi level within 0.5 eV of the gap.", "Doping only moves the Fermi level in the static crystal's bands, which is crude at 10²¹ per cm³. Phonon drag and polarons are left out, and whether the crystal can be so doped or so heated isn't calculated.", "The remaining notes are on the crystal's structure and ground state.", "The gap in r²SCAN+rVV10 is typically 20 to 30% too narrow, by our tests."], "caution": "Some of these results are doubtful; see the notes after them.", "values": {"net_doping_per_cm3": [1e+18, 1e+19, 1e+20, 1e+21], "seebeck_coefficient_microvolt_per_K": {"300 K": [-625, -427, -230, -44], "600 K": [-678, -479, -281, -88], "900 K": [-710, -511, -313, -117]}, "seebeck_coefficient_with_scattering_by_density_of_states_microvolt_per_K": {"300 K": [-600, -404, -221, -36], "600 K": [-671, -472, -275, -70], "900 K": [-696, -498, -298, -93]}, "seebeck_coefficient_by_axis_microvolt_per_K": {"a": {"300 K": [-580, -383, -189, -23], "600 K": [-645, -447, -250, null], "900 K": [-698, -499, -303, null]}, "b": {"300 K": [-591, -393, -198, -64], "600 K": [-672, -474, -279, -120], "900 K": [-729, -530, -334, -156]}, "c": {"300 K": [-633, -434, -236, -43], "600 K": [-680, -482, -282, -84], "900 K": [-708, -510, -311, -112]}}, "conductivity_over_relaxation_time_1e18_per_ohm_m_s": {"300 K": [0.033, 0.33, 3.2, 26], "600 K": [0.029, 0.29, 2.9, 25], "900 K": [0.027, 0.27, 2.6, 23]}, "conductivity_over_relaxation_time_by_axis_1e18_per_ohm_m_s": {"a": {"300 K": [0.0058, 0.057, 0.51, 2.3], "600 K": [0.0037, 0.037, 0.35, 2.3], "900 K": [0.003, 0.03, 0.29, null]}, "b": {"300 K": [0.011, 0.11, 1.0, 6.3], "600 K": [0.0084, 0.084, 0.81, 7.2], "900 K": [0.0079, 0.079, 0.78, 7.6]}, "c": {"300 K": [0.082, 0.82, 8.2, 71], "600 K": [0.076, 0.76, 7.5, 66], "900 K": [0.069, 0.69, 6.8, 59]}}, "fermi_level_above_the_conduction_band_bottom_eV": {"300 K": [-0.12, -0.06, 0.0, 0.14], "600 K": [-0.3, -0.18, -0.05, 0.13], "900 K": [-0.49, -0.31, -0.12, 0.11]}, "conductivity_mass_in_electron_masses": {"300 K": [0.85, 0.86, 0.87, 1.1], "600 K": [0.96, 0.96, 0.97, 1.1], "900 K": [1.1, 1.1, 1.1, 1.2]}, "seebeck_mass_in_electron_masses": {"300 K": [2.8, 2.8, 2.7, 1.5], "600 K": [2.1, 2.1, 2.0, 1.5], "900 K": [1.8, 1.8, 1.7, 1.5]}, "highest_power_factor_over_relaxation_time_1e10_W_per_m_K2_s": {"300 K": 18, "600 K": 29, "900 K": 38}, "doping_at_that_power_factor_per_cm3": {"300 K": 2e+20, "600 K": 3e+20, "900 K": 5e+20}, "seebeck_coefficient_at_that_power_factor_microvolt_per_K": {"300 K": -177, "600 K": -181, "900 K": -181}, "gap_of_these_bands_eV": 2.52}, "structure": {"cell": {"a": 18.311, "b": 6.667, "c": 6.194}, "sites": [["Cs", "4c", 0.204, 0.25, 0.1156], ["Sn", "4c", 0.5009, 0.25, 0.7867], ["P", "4c", 0.4043, 0.25, 0.3093], ["S", "4c", 0.0169, 0.25, 0.1445], ["S", "4c", 0.3522, 0.25, 0.5955], ["S", "8d", 0.1217, 0.4992, 0.6351]], "relaxed_in": "r²SCAN+rVV10", "starting_structure": "a calculated one from the Materials Project"}, "ground_state": {"method": "r²SCAN+rVV10", "program": "dft", "energy_above_hull_meV_per_atom": 16, "magnetic_order": "none"}, "notes_on_the_results": {"notes": ["The bands are r²SCAN's, corrected by a fit to HSE06's own levels at 34 k-points. Near the edges the fit misses a point that is left out of it by about 2 meV, on average.", "The bands have a gap of 2.52 eV, against a gap of 2.12 eV in r²SCAN with spin–orbit coupling.", "The sums count the calculated bands' states within 1.2 eV of the band edges, with BoltzTraP2's limit on the Fermi function's argument (fd._FD_XMAX) set to 60. For the second set, our script finds the mean squared velocity at each energy in bins of 0.005 meV, on up to eight randomly shifted k-meshes.", "BoltzTraP2 interpolated the bands from 378 k-points that symmetry leaves distinct, and misses further points near the edges by about 1 meV. The crystal's lattice planes lie up to 18.3 Å apart, so each k-point near a band edge was put on a line of 16 across the zone, at right angles to those planes. As a check, the sums were repeated with lines of half as many, and with a Fourier series that is smoother from one line to the next, each time with other random shifts. That changes the given tables of Seebeck coefficients and conductivities by 5% or less, with a coefficient's size taken as at least 86 μV/K and at most 500. Any that it changes by over 5%, or doesn't give, is null, as is an axis's coefficient wherever its conductivity is. So is any mass or power factor that rests on one, or itself changes by over 10%, or whose best doping isn't settled.", "The values without an axis are for grains of all orientations side by side. It can conduct under 5% as well along a as it does at best, so the coefficient there is of little use.", "The remaining notes are on the crystal's structure and ground state.", "The crystal's relaxation moved far from the starting structure."]}, "run_times": {"this_property": ["r²SCAN single point (28 atoms, 12 k-points): 16 s on 4 vCPUs (AMD EPYC).", "r²SCAN single point (28 atoms, 60 k-points): 12 s on 16 vCPUs (AMD EPYC).", "r²SCAN single point with band energies, 3 runs (28 atoms, 12 k-points): from 15 s (bands at 32 k-points) to 18 s (bands at 33 k-points) on 16 vCPUs (AMD EPYC), summing to 50 s.", "r²SCAN single point with band energies, 3 runs (28 atoms, 12 k-points): from 20 s (bands at 6 k-points) to 22 s (bands at 5 k-points) on 4 vCPUs (AMD EPYC), summing to 62 s.", "r²SCAN+SOC single point with band energies, 6 runs (28 atoms, 12 k-points): from 9 s (bands at 4 k-points) to 2.4 min (bands at 43 k-points) on 16 vCPUs, summing to 7.3 min.", "Gaussian-process model of a hybrid's correction to the bands, 3 runs: 1 s each on 4 vCPUs (AMD EPYC), summing to 3 s.", "HSE06+SOC single point with band energies, 5 runs (28 atoms, 9 k-points, bands at 6 k-points, light settings): 2.4 to 4.5 min each on 32 vCPUs (Intel Xeon), summing to 18 min.", "r²SCAN+SOC single point with band energies, 4 runs (28 atoms, 12 k-points): from 85 s to 5.7 min (both of those: bands at 60 k-points) on 16 vCPUs (Intel Xeon), summing to 13 min.", "BoltzTraP2, band interpolation and Boltzmann transport, 3 runs (28 atoms, 20 bands): from 10 s (200 irreducible k-points) to 26 s (378 irreducible k-points) on 4 vCPUs (AMD EPYC), summing to 54 s.", "Together these used 15 vCPU-hours."]}}